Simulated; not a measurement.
{"formula": "LiInSe2", "space_group": "Pna2_1", "property": "point defect", "of": {"defect": "Ni on Li's site"}, "method": {"name": "HSE06 supercell at one k-point, with the atoms held where r²SCAN+rVV10 left them after a search in PBEsol, and corrected for its size", "program": "VASP 6.6.1, with our DFT code for the band gap and the permittivities, and pydefect 0.10.1 for the correction", "known_error": "Twelve levels of V to Ni in five semiconductors, none an oxide or halide, lay 0.2 eV too near the valence band on average and up to 0.75."}, "notes": ["Charges from +3 to −1 were calculated, in a supercell of 48 atoms whose images lie 9.9 Å apart. There, at one mean-value k-point, away from Γ, VASP relaxed 24 defect structures with PBEsol, and then, with r²SCAN+rVV10, the best at each charge that the defect held. A relaxation stops, often at its first step in the second functional, once it is predicted to gain under 4 meV more in the first or 8 meV in the second, and that gain is counted. One that runs out of steps may have up to 50 meV left. The size correction (after Kumagai and Oba) uses a static permittivity of 7.5 to 8.4 by axis.", "VASP then ran HSE06 on five of the defect's structures and on the perfect cell, with the atoms held. Those are the states that were stable in r²SCAN or might become so, with any other spin that lay lowest in PBEsol but that neither of the two could hold, and the hybrid hasn't tested any other charge. The valence-band top is the perfect cell's highest level, moved by r²SCAN's step from its k-point to the true top, and the gap of 2.7 eV is HSE06's by our DFT code.", "Where Ni has a partly filled d or f shell, its levels are less sure, since its structures and spins come from semilocal functionals, and a hybrid too can misplace such a shell.", "Only the nearest neighbours are listed, so longer bonds may be left out.", "The remaining notes are on the crystal's structure and ground state.", "The gap in r²SCAN+rVV10 is typically 20 to 30% too narrow, by our tests."], "caution": "Some of these results are doubtful; see the notes after them.", "values": {"host_band_gap_eV": 2.66, "stable_charges": [1, 0], "transition_levels": [{"charges": "+1/0", "above_valence_band_eV": 1.48, "below_conduction_band_eV": 1.17}]}, "structure": {"cell": {"a": 7.22, "b": 8.419, "c": 6.824}, "sites": [["Li", "4a", 0.0872, 0.1233, 0], ["In", "4a", 0.0802, 0.6257, 0.0019], ["Se", "4a", 0.0811, 0.6307, 0.3823], ["Se", "4a", 0.0824, 0.121, 0.3722]], "relaxed_in": "r²SCAN+rVV10", "starting_structure": "a calculated one from the Materials Project"}, "ground_state": {"method": "r²SCAN+rVV10", "program": "our DFT code", "energy_above_hull_meV_per_atom": 0, "magnetic_order": "none"}, "notes_on_the_results": {"notes": ["As the Fermi level rises through the gap, the defect's charge goes from +1 to 0. (+1/0) lies 1.48 eV above the valence-band top and 1.17 eV below the conduction-band bottom. No negative state was found to be stable in the gap.", "Counting from the valence-band top, the study from r²SCAN+rVV10's energies, in the same gap, has (+1/0) at 1.44 eV; (0/−1) at 2.62 eV.", "At a charge of +1, with two unpaired electrons and 88% of the atoms' spin on one Ni, it has 4 Se at 2.42 Å, where Li had 4 Se at 2.54 Å. At a charge of 0, with one unpaired electron and 95% of the atoms' spin on one Ni, it has 4 Se at 2.38 to 2.41 Å, where Li had 4 Se at 2.54 Å.", "In HSE06 some of the charge is in a band at a charge of +3, so that state is left out.", "HSE06 often makes so wide a gap too narrow, by a few tenths of an eV or, in the widest, by over 2 eV, so levels may lie further from one edge or both than is given, and one just inside the true gap may be missed.", "Another form of this crystal is 1 meV per atom lower, so this one may be unstable to a distortion that this supercell can't hold."]}, "run_times": {"this_property": ["Our DFT code, r²SCAN single point, 2 runs (16 atoms): 13 s (24 k-points) and 29 s (96 k-points) on 4 vCPUs (Intel Xeon 6975P-C).", "Our DFT code, r²SCAN single point with band energies, 3 runs (16 atoms): from 15 s (24 k-points, bands at 4 k-points) to 53 s (54 k-points, bands at 4 k-points) on 4 vCPUs (Intel Xeon), summing to 2.0 min.", "Our DFT code, HSE06 single point (16 atoms, 36 k-points): 1.8 min on 16 vCPUs (AMD EPYC).", "Our DFT code, r²SCAN DFPT Γ-point phonons, permittivity and Born charges with their ground state (16 atoms, 36 k-points, further k-points of its own for the field's response): 73 s on 16 vCPUs (AMD EPYC).", "pydefect, finite-size charge corrections, 30 runs: 2 to 4 s each on 4 vCPUs, summing to 68 s.", "Its runs, timed or not, include those on the perfect crystal, and the semilocal search for the defect's structures."]}}